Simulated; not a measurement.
{"formula": "BaFe2(P2O7)F2", "space_group": "Pmmn", "property": "surface energy and band edges", "of": {"face": "(1 0 0)", "termination": "half a plane of Fe, with 2 O at 0.45 Å beneath it as cut"}, "method": {"name": "r²SCAN+U (U = 2.5 eV on Fe) on a slab, with HSE06 for the band edges that are marked so", "program": "dft", "known_error": "Magnets with a gap are untested, and on ten faces of other crystals ionisation energies were on average 0.8 eV too low in r²SCAN and 0.4 eV off in HSE06, and up to 1.7 and 1.1 too low. No slab in those tests had a U."}, "notes": ["Those differ slightly, which adds to the error of any difference between the runs, and can by itself fail a check.", "The slab was started in the crystal's magnetic order, and no other was tried at the face.", "The band edges are the crystal's own, and leave out the face's states in the gap.", "The moments are sizes, for each element's outermost atoms, however deep those lie. Each is within a sphere whose radius is about 0.4 of its atom's shortest bond, so a change in that bond at the face changes the value by that alone.", "The cut leaves half of one plane on each side, and a face that ends in a whole plane can have very different values.", "The slab is bare and stoichiometric. A learned potential (PET-OMat) chose its cut and starting positions, from which r²SCAN+U relaxed it, with its middle held. A reconstruction may have been missed.", "The remaining notes are on the crystal's structure and ground state.", "In our tests on oxides, the gap in r²SCAN with a U missed measured ones by 0.5 eV on average, and was about as often too wide as too narrow.", "r²SCAN+U can choose the wrong magnetic order, or give one to a crystal that really has none."], "caution": "Some of these results are doubtful; see the notes after them.", "structure": {"origin_choice": 2, "cell": {"a": 6.888, "b": 11.848, "c": 4.595}, "sites": [["Ba", "2a", 0.25, 0.25, 0.3913], ["Fe", "4c", 0, 0, 0], ["P", "4e", 0.25, 0.6257, 0.5134], ["O", "2b", 0.25, 0.75, 0.3702], ["O", "4e", 0.25, 0.5476, 0.2521], ["O", "8g", 0.0657, 0.6167, 0.6925], ["F", "4e", 0.25, 0.1135, 0.8688]], "relaxed_in": "r²SCAN+U (U = 2.5 eV on Fe)", "starting_structure": "a measured one from the Crystallography Open Database", "slab": {"atoms": 168, "thickness_A": 20.7, "surface_cell": {"a": 9.19, "b": 11.85, "gamma": 90.0}}}, "values": {"surface_energy_J_per_m2": 0.85, "ionisation_energy_eV": 5.32, "electron_affinity_eV": 1.83, "ionisation_energy_hse06_eV": 5.53, "electron_affinity_hse06_eV": 1.39, "gap_at_face_eV": 2.88, "empty_surface_states_below_conduction_bottom_eV": 0.61, "tensile_surface_stress_averaged_over_directions_N_per_m": 0.6, "outer_atoms_move_out_from_slab_middle_A": {"Fe": -0.56}, "moment_within_spheres_of_topmost_atoms_μB": {"Fe": 3.35}, "their_moment_within_spheres_in_the_crystal_μB": {"Fe": 3.45}}, "ground_state": {"method": "r²SCAN+U", "program": "dft", "energy_above_hull_meV_per_atom": 0, "magnetic_order": "antiferromagnetic"}, "notes_on_the_results": {"notes": ["Relaxing moves F atoms by up to 2.0 Å, so the values are of a face that has rearranged, and may no longer end as it was cut.", "In HSE06 the crystal and the slab may have their open shells in different states, so its band edges are less sure.", "The cut breaks 7.3 Ba–O (2.72 Å), 7.3 Fe–O (2.03 to 2.15 Å) and 3.7 Fe–F (2.27 Å) bonds per nm², for the two new faces together.", "In the slab's middle, the orbitals that have a U started from the crystal's own filling. Near its faces they went on from a thinner slab's, which had started from that too. The free atoms were slightly shaken. Some or all of the outer Fe ions ended in another filling than the crystal's. The outer ions' other fillings weren't searched, and one may lie lower."]}, "run_times": {"this_property": ["The learned potential PET-OMat, first guess at the structure, which DFT may not use (56 atoms): 12 s on 4 vCPUs (Intel Xeon).", "The learned potential PET-OMat, screening and relaxations of candidate slabs, 5 runs: from 15 s (at most 96 atoms) to 24 min (at most 200 atoms, 10 faces) on 16 vCPUs, summing to 36 min.", "r²SCAN+U relaxation in a fixed cell, 8 runs (spin-polarised): from 2.9 min (56 atoms, 24 k-points, 6 steps) to 17 min (112 atoms, 4 k-points, cell with vacuum, 12 steps) on 16 vCPUs, summing to 75 min.", "r²SCAN+U relaxation in a fixed cell (168 atoms, 6 k-points, spin-polarised, cell with vacuum, 8 steps): 12 min on 32 vCPUs (AMD EPYC).", "r²SCAN+U single point, 12 runs (spin-polarised): from 23 s (56 atoms, 3×3×3 k-mesh) to 8.0 min (168 atoms, 6 k-points, cell with vacuum) on 16 vCPUs (AMD EPYC), summing to 34 min.", "r²SCAN+U single point with band energies, 5 runs (spin-polarised): from 19 s (56 atoms, 12 k-points, bands at 1 k-point) to 16 min (168 atoms, 6 k-points, bands at 17 k-points, cell with vacuum) on 16 vCPUs (AMD EPYC), summing to 38 min.", "HSE06 single point (56 atoms, 8 k-points, spin-polarised): 64 s on 32 vCPUs (AMD EPYC).", "HSE06 single point, with its SCF unconverged, 3 runs (112 atoms, spin-polarised, cell with vacuum): from 16 min to 80 min (both of those: 2 k-points) on 32 vCPUs, summing to 2.3 h.", "HSE06 single point (56 atoms, 4 k-points, spin-polarised, cell with vacuum): 94 min on 16 vCPUs (AMD EPYC).", "HSE06 single point (112 atoms, 4 k-points, spin-polarised, cell with vacuum): 5.5 h on 32 vCPUs (AMD EPYC).", "Together these used 330 vCPU-hours.", "These runs were for 3 cuts of its faces together."]}}